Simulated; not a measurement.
{"formula": "CsNpBS4", "space_group": "P2_1/m", "property": "Bader charges", "method": {"name": "r²SCAN, with Bader's analysis of the density", "program": "our DFT code", "known_error": "In our tests on over 100 crystals, our DFT code's and VASP's mean charges of an element differed by 0.01 e in the median, and by about 0.3 e at most, in perchlorates, where our DFT code's match a calculation with all the electrons."}, "notes": ["A Bader charge is not an oxidation state: in a salt it's usually smaller, and in an alloy it also counts how the atoms share the space.", "Our own script averages the atoms' charges, and gives any maximum of the density on a bond between two like atoms of a non-metal or metalloid to those atoms.", "The values leave out spin–orbit coupling.", "The remaining notes are on the crystal's structure and ground state.", "A partly filled 5f shell has several states in r²SCAN, and a calculation can end in one that is up to 0.1 eV per atom above the lowest, with another gap and another ranking of the magnetic orders.", "The ground state's moments on neptunium are the spins alone, without the orbital moments that spin–orbit coupling brings. The real moments on neptunium, and their order, may be quite different, or they may vanish.", "r²SCAN puts the filled 5f levels of neptunium too high and the empty ones too low, so the real gap may be much wider than r²SCAN's.", "r²SCAN can choose the wrong magnetic order, or give one to a crystal that really has none."], "caution": "The crystal's structure or ground state is in some doubt; see the notes after the results.", "structure": {"cell": {"a": 6.036, "b": 6.41, "c": 9.234, "beta": 106.06}, "sites": [["Cs", "2e", 0.2295, 0.25, 0.4345], ["Np", "2e", 0.6886, 0.25, 0.9539], ["B", "2e", 0.1485, 0.25, 0.8359], ["S", "2e", 0.1582, 0.25, 0.0479], ["S", "2e", 0.8395, 0.25, 0.7077], ["S", "4f", 0.3191, 0.0072, 0.8005]], "relaxed_in": "r²SCAN", "starting_structure": "a calculated one from the Alexandria database"}, "values": {"mean_charges_e": {"Cs": 0.84, "Np": 2.07, "B": 1.6, "S": -1.13}, "mean_basin_volumes_Å3": {"Cs": 37.8, "Np": 19.0, "B": 3.7, "S": 27.8}}, "ground_state": {"method": "r²SCAN", "program": "our DFT code", "energy_above_hull_meV_per_atom": 26, "magnetic_order": "ferromagnetic", "kind_of_order_is_decided_in_this_method": false}, "notes_on_the_results": {"notes": ["The remaining notes are on the crystal's structure and ground state.", "The magnetic order is undecided, since the lowest states are too close to rank with confidence."]}, "run_times": {"this_property": ["Our DFT code, r²SCAN single point with Bader charges (14 atoms, 120 k-points, spin-polarised): 78 s on 16 vCPUs (Intel Xeon)."]}}